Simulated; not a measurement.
{"formula": "ThNF", "space_group": "R-3m", "property": "point defect", "of": {"defect": "F on N's site"}, "method": {"name": "HSE06 supercell at one k-point, with the atoms held where r²SCAN left them after a search in PBEsol, and corrected for its size", "program": "VASP 6.6.1, with our DFT code for the band gap and the permittivities, and pydefect 0.10.1 for the correction"}, "notes": ["Charges from +2 to 0 were calculated, in a supercell of 66 atoms whose images lie 10.6 Å apart. There, at one mean-value k-point, away from Γ, VASP relaxed ten defect structures with PBEsol, and then, with r²SCAN, the best at each charge that the defect held. A relaxation stops, often at its first step in the second functional, once it is predicted to gain under 4 meV more in the first or 8 meV in the second, and that gain is counted. One that runs out of steps may have up to 50 meV left. The size correction (after Kumagai and Oba) uses a static permittivity of 16 to 20 by axis.", "Only the nearest neighbours are listed, so longer bonds may be left out.", "The remaining notes are on the crystal's structure and ground state.", "The gap in r²SCAN is typically 20 to 30% too narrow, by our tests."], "caution": "Some of these results are doubtful; see the notes after them.", "structure": {"cell": {"a": 4.008, "c": 20.323}, "sites": [["Th", "6c", 0, 0, 0.2387], ["N", "6c", 0, 0, 0.1223], ["F", "6c", 0, 0, 0.3681]], "relaxed_in": "r²SCAN", "starting_structure": "a calculated one from the Materials Project"}, "values": {"host_band_gap_eV": 3.29, "stable_charges": [2, 1, 0], "further_charges_may_be_stable": true, "transition_levels": [{"charges": "+2/+1", "above_valence_band_eV": null, "below_conduction_band_eV": null}, {"charges": "+1/0", "above_valence_band_eV": null, "below_conduction_band_eV": null}]}, "ground_state": {"method": "r²SCAN", "program": "our DFT code", "energy_above_hull_meV_per_atom": 0, "magnetic_order": "none"}, "notes_on_the_results": {"notes": ["VASP then ran HSE06 on two of the defect's structures and on the perfect cell, with the atoms held. Those are the states that were stable in r²SCAN or might become so, and the hybrid hasn't tested any other charge. The valence-band top is the perfect cell's highest level, moved by r²SCAN's step from its k-point to the true top, and the gap of 3.3 eV is HSE06's by our DFT code. These values leave out spin–orbit coupling, which narrows the ground state's gap by 0.02 eV.", "A carrier that is widely spread in r²SCAN isn't shown to be localised in the hybrid. In so small a cell its exchange with itself and the size correction then make its level too deep, so that isn't settled.", "As the Fermi level rises through the gap, the defect's charge goes from +2 to +1, then 0. (+2/+1) isn't settled, and came out 2.67 eV above the valence-band top and 0.62 eV below the conduction-band bottom. (+1/0) isn't settled: at a charge of 0, a further electron may well be held like the one before it, but this method can't show by how much. It isn't known whether the defect can turn negative.", "Counting from the valence-band top, the study from r²SCAN's energies, in the same gap, has (+2/+1) not settled; (+1/0) not settled. Not all of that study's levels are settled.", "At a charge of +2, it has 4 Th at 2.52 to 2.61 Å, 3 F at 2.72 Å and 3 N at 2.89 Å, where N had 4 Th at 2.38 Å, 2 F at 2.92 Å and 3 N at 2.93 Å. At a charge of +1, with one unpaired electron and 61% of the atoms' spin on six Th, it has 4 Th at 2.52 to 2.61 Å, 3 F at 2.72 Å and 3 N at 2.88 Å, where N had 4 Th at 2.38 Å, 1 F at 2.92 Å and 3 N at 2.93 Å.", "At a charge of +1 the structure wasn't relaxed in the hybrid, and may spread the electron too far in so polar a crystal, so its level may be deeper.", "Much of the conduction-band bottom lies on Th, whose 5f levels r²SCAN misplaces, so the defect's levels are less sure than usual.", "HSE06 often makes so wide a gap too narrow, by a few tenths of an eV or, in the widest, by over 2 eV, so levels may lie further from one edge or both than is given, and one just inside the true gap may be missed."], "on_the_method": {"known_error": "This sort of defect wasn't checked systematically, but donors' levels deeper than 0.1 eV were 0.3 eV from measured ones on average, and anion vacancies' 0.5 eV."}}, "run_times": {"this_property": ["Our DFT code, r²SCAN single point (6 atoms, 108 k-points): 3 s on 4 vCPUs (AMD EPYC).", "Our DFT code, HSE06 single point with band energies (6 atoms, 108 k-points, bands at 1 k-point): 15 s on 16 vCPUs (Intel Xeon).", "Our DFT code, r²SCAN single point with band energies (6 atoms, 196 k-points, bands at 4 k-points): 8 s on 4 vCPUs (Intel Xeon).", "Our DFT code, r²SCAN DFPT Γ-point phonons, permittivity and Born charges with their ground state (6 atoms, 196 k-points, further k-points of its own for the field's response): 20 s on 16 vCPUs (Intel Xeon).", "pydefect, finite-size charge corrections, 14 runs: 2 to 4 s each on 4 vCPUs, summing to 34 s.", "Its runs, timed or not, include those on the perfect crystal, and the semilocal search for the defect's structures."]}}